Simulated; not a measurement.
{"formula": "ZnV2O6", "space_group": "Amm2", "property": "effective masses", "method": {"name": "r²SCAN without spin–orbit coupling or phonons, as the bare bands' conductivity masses, averaged over each edge's carriers at 300 K", "program": "The DFT code and BoltzTraP2 26.3.1"}, "notes": ["A carrier's mass is the harmonic mean over directions.", "The distance to the next band is the least at one k-point, among the states within 0.1 eV of the edge.", "Values are capped at 50 mₑ. A heavier mass is only rough, and the interpolation's noise can make it far too light.", "Coordinates of k are in the reciprocal axes of the conventional cell.", "The remaining notes are on the crystal's structure and ground state.", "The gap in r²SCAN is typically 20 to 30% too narrow, by our tests."], "caution": "Some of these results are doubtful; see the notes after them.", "values": {"electron_mass_mₑ": 2.1, "electron_masses_by_direction_mₑ": {"along b": 1.2, "along a": 1.9, "along c": 12}, "electron_density_of_states_mass_mₑ": 2.6, "effective_density_of_conduction_states_at_300_K_per_cm3": 1.1e+20, "conduction_bottom_at": "Γ", "distance_to_the_next_conduction_band_eV": 0.66, "hole_mass_mₑ": 2.8, "hole_masses_by_direction_mₑ": {"along a": 1.4, "along b": 2.8, "along c": "over 50"}, "hole_density_of_states_mass_mₑ": 5.3, "effective_density_of_valence_states_at_300_K_per_cm3": 3e+20, "valence_top_at": "zone-boundary point k = (0, 0, 1)", "distance_to_the_next_valence_band_eV": 0.35}, "structure": {"cell": {"a": 5.144, "b": 5.38, "c": 9.646}, "sites": [["Zn", "2a", 0, 0, 0], ["V", "2a", 0, 0, 0.3695], ["V", "2b", 0.5, 0, 0.4938], ["O", "2a", 0, 0, 0.1995], ["O", "2b", 0.5, 0, 0.6566], ["O", "8f", 0.2426, 0.2236, 0.4341]], "relaxed_in": "r²SCAN", "starting_structure": "a calculated one from the Alexandria database"}, "ground_state": {"method": "r²SCAN", "program": "dft", "energy_above_hull_meV_per_atom": 82, "magnetic_order": "none"}, "notes_on_the_results": {"notes": ["Holes, whose edge lies at the zone-boundary point k = (0, 0, 1): 1.45 mₑ along a, 2.76 along b and 99 along c, with a harmonic mean of 2.82. Their density-of-states mass, with all bands and valleys, is 5.28 mₑ. At the edge's own wavevector, the next band lies 0.46 eV lower. Among the states within 0.1 eV of the edge, that vertical distance falls to about 0.35 eV.", "The gap of these bands, 1.94 eV, is well under HSE06's with spin–orbit coupling, 3.30, so their edges may be other states than the real ones, or have other shapes.", "The remaining notes are on the crystal's structure and ground state.", "Another structure of this formula, one from the Materials Project in space group C2/m, lies 77 meV per atom below the crystal."], "on_the_method": {"known_error": "These bands' gap is far from HSE06's, which our tests don't cover, and a light band's mass can then be off by a factor of two or more."}}, "run_times": {"this_property": ["r²SCAN single point with band energies, 2 runs (9 atoms, 72 k-points): 13 s (bands at 118 k-points) and 14 s (bands at 84 k-points) on 4 vCPUs (AMD EPYC).", "r²SCAN single point with band energies, 3 runs (9 atoms, 72 k-points): from 8 s to 11 s (both of those: bands at 320 k-points) on 16 vCPUs (AMD EPYC), summing to 30 s.", "BoltzTraP2, band interpolation and Boltzmann transport (9 atoms, 3 bands, 409 irreducible k-points): 7 s on 4 vCPUs (Intel Xeon).", "Together these used 10 vCPU-minutes."]}}